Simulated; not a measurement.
{"formula": "Fr4ZnP2", "space_group": "R-3m", "property": "refractive index and optical absorption", "method": {"name": "r²SCAN+rVV10 by independent particles, moved to HSE06's gap, without excitons, local fields, phonons or spin–orbit coupling", "program": "dft", "known_error": "In our tests on 54 crystals with direct gaps over 1.2 eV, it missed the refractive index measured below the gap by 3% on average, while Abbe numbers were about a quarter too high, and absorption near the edge was often only half the measured."}, "notes": ["The onsets share the error of HSE06's gap. In our tests on 150 semiconductors to which it gave 1 to 4 eV, HSE06 missed the measured gap by 0.3 eV on average, and was up to about 1 eV too narrow in ionic ones.", "The remaining notes are on the crystal's structure and ground state.", "Nearly all the compounds of Fr from which the hull is built are copies of like elements' compounds, so a missing competing phase is likelier than usual."], "caution": "Some of these results are doubtful; see the notes after them.", "values": {"refractive_index_at_long_wavelengths": 2.36, "electronic_permittivity": 5.58, "refractive_index_at_589_nm": 2.96, "refractive_index_at_589_nm_by_polarisation": {"across c": 2.92, "along c": 3.05}, "birefringence_at_long_wavelengths": 0.192, "birefringence_at_589_nm": 0.131, "abbe_number": null, "onset_of_direct_absorption_at_1_per_μm_eV": 2.12, "onset_above_band_gap_eV": 1.09, "onset_of_direct_absorption_at_10_per_μm_eV": 2.33, "direct_absorption_at_589_nm_per_μm": 0.72, "efficiency_of_an_ideal_solar_cell_0.5_μm_thick_by_direct_absorption_percent": 9.2}, "structure": {"cell": {"a": 6.212, "c": 27.488}, "sites": [["Fr", "6c", 0, 0, 0.2095], ["Fr", "6c", 0, 0, 0.3747], ["Zn", "3a", 0, 0, 0], ["P", "6c", 0, 0, 0.0799]], "relaxed_in": "r²SCAN+rVV10", "starting_structure": "a guess, made by putting other elements into another crystal's structure, with its cell estimated from like compounds, by learned potentials and a fit to DFT's volumes"}, "ground_state": {"method": "r²SCAN+rVV10", "program": "dft", "energy_above_hull_meV_per_atom": 0, "magnetic_order": "none"}, "notes_on_the_results": {"notes": ["Every transition is moved up by 0.41 eV, which makes the least direct gap 1.41 eV, as in HSE06. The band gap in HSE06 is 1.02 eV, and without phonons nothing is absorbed between the two.", "The transition across r²SCAN+rVV10's least direct gap, at Γ, is forbidden or nearly so: its Kane energy 2|p|²/m is under 0.01 eV. The first transition at that point whose mean Kane energy is 1 eV or more lies 0.72 eV higher.", "Direct absorption that is under 1 per μm, but can still matter in a thick piece, begins at the least direct gap of 1.41 eV.", "The polarisations' onsets lie close together: their spread, from where one reaches 1 per μm to where all do, is 0.03 eV.", "Up to 8 eV, the mean ε₂, smoothed by 0.1 eV, has peaks of 8.8 at 3.1 eV, 6.5 at 4.0 eV and 5.3 at 5.8 eV.", "Light of 589 nm lies above the direct gap, so the index there is the real part of a complex one, which we haven't tested and which can change fast with the wavelength. The mean index rises by 0.1394 from 656 to 486 nm, for an Abbe number of 14.2, which doesn't count, since the crystal absorbs at or near those wavelengths.", "Sunlight (AM1.5G) offers 46.9 mA/cm² above the band gap of 1.02 eV, of which a film 500 nm thick on a mirror, with no reflection at its front, absorbs 14.2 by direct transitions. With only the radiative loss of a perfect absorber with that gap, a film's efficiency would be 9.2%. With so indirect a gap a real film also absorbs with a phonon's help, as silicon does, and could be far more efficient.", "Spin–orbit coupling, which is left out, narrows the least direct gap by 0.07 eV, and may move the onsets by as much.", "The remaining notes are on the crystal's structure and ground state.", "At its size, the gap in r²SCAN+rVV10 is typically 20 to 40% too narrow, by our tests, and can be under half the real one."]}, "run_times": {"this_property": ["HSE06 single point with band energies (7 atoms, 49 k-points, bands at 2 k-points): 28 s on 16 vCPUs (Intel Xeon).", "r²SCAN+rVV10 single point with independent-particle optics, 2 runs (7 atoms, 108 k-points): 69 s (1 k-point for the optics, 14 empty bands) and 17 min (51 empty bands, k·p interpolation between the k-points) on 4 vCPUs (Intel Xeon).", "Together these used 79 vCPU-minutes."]}}